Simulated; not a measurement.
{"kind": "a ferroelectric domain wall in a random alloy", "material": "Al₀.₉₅₄B₀.₀₄₆N", "phase": "wurtzite (P6₃mc), whose non-polar parent has flat hexagonal layers. That phase is assumed, and needn't be the stable one, nor switch in practice", "condition": "on its own relaxed lattice", "wall": "180° wall on (21-30), an IDB* with a kink every 2½ cells, whose step moves those kinks", "method": "Plane-wave PAW DFT at 0 K, with no applied field and no zero-point energy, in the DFT code, whose builds are named with the runs below. The main method is r²SCAN+rVV10, on whose forces the structures were relaxed. The periodic cell has 216 sites and two walls, and is 27 Å long. It holds one random arrangement (number 1), with the guests spread evenly over the planes, and its lattice is the single domain's, relaxed in the host's shape. The wall's energy is the mean of four walls, from two cells in which the domains have changed places, so that the alloy's local preference for either domain cancels. One wall was then put at four places, 1.0 Å apart, which climbing elastic bands join. The learned potential PET-MAD proposed starts and steps. It relaxed 6 shaken copies of each single domain, 11 of each place of the wall and several starting paths for each band, and DFT tried the lowest. A copy of a single domain in which a row had reversed wasn't counted, though in a rich alloy one can be lower. The values in r²SCAN, PBEsol, LDA and HSE06 are single points on the main method's structures, stretched as each one's lattice of the pure host is, which tend to agree better than separate relaxations would. In a rich alloy the pure host's stretch leaves the other methods under stress. The DFT code's energies are on a shifted 2×2×1 k-mesh, at a cutoff of 540 eV (510 in HSE06). Its search for lower electronic states was on for each of those points, which were closed shells, without spin. Each step reverses only two columns, so its barrier goes by the few cations in those, and no mean is given.", "numerical_checks": "One arrangement in a small cell is only a sample. Along one series of AlScN the wall's energy strayed from a smooth trend by up to about 20%. Barriers hold only for the cell that is named, since in AlN eight lone defects' effects on one changed by 100% of their mean size, on average, in a cell of twice the area.", "series": ["The 180° wall on (21-30), an IDB* with a kink every 2½ cells, whose step moves those kinks, in AlN alloyed with B, in arrangement 1, changing the share of its Al that is replaced", "The 180° wall on (21-30), an IDB* with a kink every 2½ cells, whose step moves those kinks, in AlN with about 4% of its Al replaced, in arrangement 1, changing the guests"], "lab_check": "No measured barrier or binding energy was found, nor any directly measured wall energy, so those are unchecked. The main method met five of six marks on walls' structure and gap, which were set beforehand. At GaN's (10-10) wall one domain's Ga layers lie 7.5 pm along c from the other's N layers, against a measured 8 ± 1 (7% less), and the wall expands by 4.7 pm, against 0 ± 4, which is the miss (1.7% of the planes' spacing; Labat et al., doi:10.1021/acsnano.5b03857). That plane is lower than (11-20), as is seen. The gap there is unchanged within 0.4%, where luminescence suggests a fall of 0.55% (arXiv:1607.04036). That met its mark only barely, so small changes of a gap shouldn't be trusted. In GaN with 31% Sc, the steps between facing columns are 2% larger for the metals, and 15% smaller for N, than those imaged in a film that its authors modelled at that share (arXiv:2312.08645).", "wall_energy_mJ_per_m2": {"r²SCAN+rVV10": 260, "r²SCAN": 244, "PBEsol": 259, "LDA": 275, "HSE06": 249}, "agreement": "The methods agree on the sign of the wall's energy, and span 11% of the largest value.", "frame": "The wall lies in the xy plane, with the domain A above it and B below, and a step moves it upwards, so that B grows. From the non-polar parent, A's cations are shifted against its anions towards +x, and B's towards −x, and at a 90° wall both towards +z as well. A row is a line of atoms along x.", "steps": [{"band": 1, "cations_in_the_rows_that_reverse": {"Al": 3, "B": 1}, "barrier_upwards_and_downwards_eV": {"r²SCAN+rVV10": [0.642, 0.579], "r²SCAN": [0.637, 0.574], "PBEsol": [0.663, 0.601], "LDA": [0.704, 0.642], "HSE06": [0.672, 0.605]}}, {"band": 2, "cations_in_the_rows_that_reverse": {"Al": 3, "B": 1}, "barrier_upwards_and_downwards_eV": {"r²SCAN+rVV10": [0.672, 0.747], "r²SCAN": [0.666, 0.742], "PBEsol": [0.692, 0.767], "LDA": [0.735, 0.81], "HSE06": [0.7, 0.781]}}, {"band": 3, "cations_in_the_rows_that_reverse": {"Al": 4}, "barrier_upwards_and_downwards_eV": {"r²SCAN+rVV10": [1.068, 0.779], "r²SCAN": [1.08, 0.775], "PBEsol": [0.956, 0.718], "LDA": [0.982, 0.751], "HSE06": [1.056, 0.764]}}], "in_r²SCAN+rVV10": {"lattice_Å": {"a": 3.08, "c": 4.937}, "shift_between_the_domains_as_a_share_of_the_pure_host's": 0.995, "wall's_area_in_the_cell_Å2": 80.5, "pure_host's_wall_energy_mJ_per_m2": 292, "bonds_and_charges": {"about": "An ion's neighbours are the counter-ions within 1.27 times the mean of its three shortest bonds.", "in_a_single_domain": {"Al": {"ions_by_number_of_neighbours": {"4": 103}, "shortest_mean_longest_bond_Å": [1.846, 1.887, 1.94], "least_and_most_Bader_charge": [2.49, 2.5]}, "N": {"least_and_most_Bader_charge": [-2.5, -2.41]}, "B": {"ions_by_number_of_neighbours": {"4": 5}, "shortest_mean_longest_bond_Å": [1.643, 1.663, 1.675], "least_and_most_Bader_charge": [2.19, 2.2]}}, "within_2.9_Å_of_the_walls": {"Al": {"ions_by_number_of_neighbours": {"4": 45}, "shortest_mean_longest_bond_Å": [1.822, 1.88, 1.948], "least_and_most_Bader_charge": [2.5, 2.51]}, "N": {"least_and_most_Bader_charge": [-2.51, -2.41]}, "B": {"ions_by_number_of_neighbours": {"4": 3}, "shortest_mean_longest_bond_Å": [1.627, 1.652, 1.682], "least_and_most_Bader_charge": [2.21, 2.21]}}}}, "gap_on_the_k-mesh,_which_misses_Γ,_in_a_single_domain_and_with_the_walls_eV": {"r²SCAN+rVV10": [5.72, 5.56], "HSE06": [6.49, 6.33]}, "structure_in_r²SCAN+rVV10": {"about": "The atoms within 2.9 Å of the plane where the domains were joined, in Å.", "cell": [[9.874, 0.0, 0.0], [0.0, 8.149, 0.0], [0.025, 2.913, 27.273]], "atoms": ["Al -0.450 2.313 -2.687", "N 2.621 2.324 -2.641", "Al 4.503 2.323 -2.596", "N 7.535 2.317 -2.669", "Al 2.039 4.102 -2.304", "N 0.160 4.056 -2.375", "Al 6.969 4.081 -2.363", "N 5.086 4.081 -2.341", "Al -0.402 7.551 -1.677", "N 2.554 7.423 -1.515", "Al 4.453 7.563 -1.555", "N 7.586 7.573 -1.651", "Al 2.040 1.098 -1.356", "N 0.132 1.140 -1.384", "Al 6.932 1.153 -1.326", "N 5.024 1.193 -1.164", "Al -0.373 4.673 -0.706", "N 2.580 4.860 -0.627", "Al 4.519 4.686 -0.681", "N 7.594 4.694 -0.716", "B 1.991 6.377 -0.370", "N 0.345 6.363 -0.418", "Al 7.003 6.389 -0.340", "N 5.135 6.371 -0.334", "Al 0.245 1.754 0.371", "N 2.113 1.776 0.354", "B 5.257 1.765 0.381", "N 6.903 1.775 0.433", "Al 2.733 3.461 0.683", "N -0.350 3.452 0.706", "Al 7.617 3.471 0.702", "N 4.669 3.286 0.628", "Al 0.312 6.988 1.341", "N 2.224 6.952 1.178", "Al 5.201 7.047 1.381", "N 7.108 6.997 1.441", "Al 2.796 0.584 1.569", "N -0.345 0.564 1.665", "Al 7.646 0.597 1.706", "N 4.695 0.725 1.528", "Al 0.282 4.066 2.342", "N 2.166 4.067 2.341", "Al 5.202 4.043 2.306", "N 7.075 4.084 2.366", "Al 2.739 5.823 2.617", "N -0.298 5.815 2.666", "Al 7.695 5.802 2.742", "N 4.628 5.821 2.669"]}, "run_times": ["r²SCAN+rVV10 relaxation of the unit cell, with starts or steps proposed by the learned potential PET-MAD, and its Berry phases (4 atoms): 26 s on 8 vCPUs (AMD EPYC).", "r²SCAN+rVV10 relaxations and elastic bands of a clean wall in the DFT code, with starts or steps proposed by the learned potential PET-MAD (108 atoms): 710 s on 8 vCPUs (AMD EPYC).", "r²SCAN+rVV10 single points, with a search for lower electronic states, 2 runs (108 to 216 atoms): 142 to 484 s each on 8 vCPUs (AMD EPYC).", "r²SCAN+rVV10 relaxations of the alloy's two single domains, in the DFT code, with starts or steps proposed by the learned potential PET-MAD (216 atoms): 231 s on 8 vCPUs (AMD EPYC).", "r²SCAN+rVV10 relaxations of the alloy with the wall at one place, in the DFT code, with starts or steps proposed by the learned potential PET-MAD, 5 runs (216 atoms): 141 to 235 s each on 8 vCPUs (AMD EPYC).", "r²SCAN+rVV10 elastic bands of one step of the wall, in the DFT code, with starts or steps proposed by the learned potential PET-MAD, 3 runs (216 atoms): 1,067 to 1,487 s each on 8 vCPUs (AMD EPYC).", "r²SCAN relaxation of the unit cell, with starts or steps proposed by the learned potential PET-MAD, and its Berry phases (4 atoms): 22 s on 8 vCPUs (AMD EPYC).", "r²SCAN single points, with a search for lower electronic states (216 atoms): 402 s on 8 vCPUs (AMD EPYC).", "PBEsol relaxation of the unit cell, with starts or steps proposed by the learned potential PET-MAD, and its Berry phases (4 atoms): 20 s on 8 vCPUs (AMD EPYC).", "PBEsol single points, with a search for lower electronic states (216 atoms): 296 s on 8 vCPUs (AMD EPYC).", "LDA relaxation of the unit cell, with starts or steps proposed by the learned potential PET-MAD, and its Berry phases (4 atoms): 17 s on 8 vCPUs (AMD EPYC).", "LDA single points, with a search for lower electronic states (216 atoms): 224 s on 8 vCPUs (AMD EPYC).", "HSE06 relaxation of the unit cell, with starts or steps proposed by the learned potential PET-MAD (4 atoms): 19 s on 8 vCPUs (AMD EPYC).", "HSE06 single points, with a search for lower electronic states (216 atoms): 108 s on one H200."]}